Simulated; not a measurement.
{"formula": "Ca3Ag8In", "space_group": "R3m", "property": "orbital make-up of the electronic states", "method": {"name": "r²SCAN, with Löwdin's projections of the states", "program": "our DFT code", "known_error": "In our tests on 61 crystals, our DFT code and VASP agreed within 0.05 eV on a centre and 1 point on a share nine times in ten, but another choice of orbitals often changes a share by 10 to 60% of itself, and typically moves a centre by 0.1 eV, or by 0.3 for an early metal's d and 0.7 for a metal's p."}, "notes": ["Our DFT code projects the states on free atoms' orbitals, made orthogonal by Löwdin's method, and our own script averages over energy, so counts and shares are approximate.", "A shell's centre is the mean energy of the middle 80% of its filled states, over all its element's atoms, and its marks are the means around their 10% and 90% points. Its count includes its share of the bonds, so a formally empty shell has one too.", "Energies are from the Fermi level, and states are counted down to −12 eV, or −17 for In 5s and In 5p. A shell may have gaps between its marks, so its centre is a mean and needn't be a level. Weight in a distant band can pull a mark far out, and the centre too.", "Densities of states are of both spins, and are converged to about 5%, except beside narrow peaks and in dips. Those at the Fermi level are averaged over about 0.1 eV, so beside a steep edge they take in its tail.", "The empty d shell of Ca is projected on for the shares, and not for the counts.", "The d shell of Ca is wide enough to take in part of the neighbours' states, so its weight at the Fermi level can be too high.", "These states are calculated without spin–orbit coupling, which would split In 5p."], "caution": "Some of these results are doubtful; see the notes after them.", "structure": {"cell": {"a": 5.622, "c": 27.959}, "sites": [["Ca", "3a", 0, 0, 0], ["Ca", "3a", 0, 0, 0.1294], ["Ca", "3a", 0, 0, 0.5152], ["Ag", "3a", 0, 0, 0.3189], ["Ag", "3a", 0, 0, 0.8191], ["Ag", "9b", 0.1664, 0.8336, 0.4024], ["Ag", "9b", 0.1678, 0.8322, 0.9021], ["In", "3a", 0, 0, 0.6353]], "relaxed_in": "r²SCAN", "starting_structure": "a calculated one from the Alexandria database"}, "values": {"filled_shells": {"Ag 4d": {"electrons_per_atom": 9.9, "centre_eV": -4.99, "lower_mark_eV": -6.1, "upper_mark_eV": -3.9}, "In 5s": {"electrons_per_atom": 1.6, "centre_eV": -5.18, "lower_mark_eV": -7.2, "upper_mark_eV": -1.8}, "In 5p": {"electrons_per_atom": 3.0, "centre_eV": -2.08, "lower_mark_eV": -5.4, "upper_mark_eV": -0.3}}, "states_at_the_fermi_level_per_eV_per_atom": 0.4, "mean_states_per_eV_per_atom_in_ranges_from_the_fermi_level": {"−1.5 to 0 eV": 0.35, "−0.3 to 0 eV": 0.41, "0 to 0.3 eV": 0.42, "0 to 1.5 eV": 0.43}, "shares_at_the_fermi_level_percent": {"Ca 3d": 26, "In 5p": 17, "Ag 4d": 7, "In 5s": 1, "the rest": 48}, "states_at_the_fermi_level_per_eV_per_atom_of_its_element": {"Ca 3d": 0.42, "Ag 4d": 0.043, "In 5s": 0.064, "In 5p": 0.83}}, "ground_state": {"method": "r²SCAN", "program": "our DFT code", "energy_above_hull_meV_per_atom": 38, "magnetic_order": "none"}, "notes_on_the_results": {"notes": ["Within 1.5 eV of the Fermi level the density of states, per eV and atom and averaged over about 0.1 eV, is highest (0.47) at +1.00 eV. Within 1.5 eV of the Fermi level it is lowest (0.26) at the lower end of that range.", "The rest of the states lies in shells that aren't named, such as most elements' outer s, or in no orbital, as between the atoms. At the Fermi level it is so large that the named shells are a poor description. Most metals' empty p shells aren't projected on, so their neighbours' counts and shares take in part of that weight."]}, "run_times": {"this_property": ["Our DFT code, r²SCAN single point with density of states, 2 runs (12 atoms, 8×8×8 k-mesh, 14×14×14 k-mesh for the density of states): 87 s to 2.2 min each on 16 vCPUs.", "Of these, the runs added for the analysis of the shells (methods run: r²SCAN) used 35 vCPU-minutes.", "Of these, the runs added for the analysis of the Fermi level (methods run: r²SCAN) used 23 vCPU-minutes.", "A calculation may also rest on runs that weren't added for it."]}}